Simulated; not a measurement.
{"formula": "Bi2O3", "space_group": "P2_1/c", "property": "the gap and the moments in a hybrid functional", "method": {"name": "a hybrid functional, starting from the crystal as relaxed in r²SCAN", "program": "dft", "settings": {"hybrid": "B3LYP"}, "run_in": "B3LYP", "as_run": ["The DFT code calculated the crystal as relaxed in r²SCAN, with no atom moved, in B3LYP, which has 20% exact exchange at every range, with parameters fitted to molecules."], "in_general": "Bands and any moments are made self-consistent in the hybrid from the ground state's magnetic order, with atoms held and without spin–orbit coupling. The less a crystal screens, the more exact exchange it needs. In our tests against 125 nonmagnetic solids' measured gaps, HSE06 was mostly nearer where PBE0 gave under 5 eV, which averaged 0.5 too wide. PBE0 was nearer above. Beyond 6.5 eV both fell short. The DFT code gives the levels and the moments, and our own scripts find the band edges among them.", "caveats": ["Spin–orbit coupling, which is left out, may narrow this gap. In our tests on 266 insulators with bismuth, pooled over methods from PBE and r²SCAN to hybrids and G₀W₀, it took 0.45 eV off the gap in the median, and up to 1.7."]}, "notes": ["The DFT code calculated the crystal as relaxed in r²SCAN, with no atom moved, in B3LYP, which has 20% exact exchange at every range, with parameters fitted to molecules."], "structure": {"cell": {"a": 5.87, "b": 8.222, "c": 7.514, "beta": 112.94}, "sites": [["Bi", "4e", 0.0239, 0.1821, 0.3623], ["Bi", "4e", 0.4589, 0.5419, 0.723], ["O", "4e", 0.232, 0.5288, 0.9911], ["O", "4e", 0.2652, 0.5478, 0.3731], ["O", "4e", 0.277, 0.1963, 0.2084]], "relaxed_in": "r²SCAN", "starting_structure": "a measured one from the Crystallography Open Database"}, "values": {"band_gap_by_B3LYP_in_eV": 3.81}, "notes_on_the_results": {"notes": ["Band gap (B3LYP): 3.81 eV, indirect, from a point near k = (0.14, 0, −0.52) to Γ. The least direct gap is 4.04 eV, at a point near k = (0.26, 0, 0.28). Spin–orbit coupling, which is left out, may narrow this gap. In our tests on 266 insulators with bismuth, pooled over methods from PBE and r²SCAN to hybrids and G₀W₀, it took 0.45 eV off the gap in the median, and up to 1.7. r²SCAN's own gap is 2.76 eV, and its least direct gap is 2.97 eV. Here k is in the reciprocal axes of the conventional cell."]}, "run_times": {"this_calculation": ["B3LYP single point with band energies (20 atoms, 36 k-points, bands at 10 k-points): 4.0 min on 16 vCPUs (Intel Xeon)."]}}